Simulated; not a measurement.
{"formula": "LaRu4Sb12", "space_group": "Im-3", "property": "the elastic constants, and the bulk, shear and Young's moduli", "method": {"name": "small strains, starting from the crystal as relaxed in revPBE+D3", "program": "our DFT code", "run_in": "revPBE+D3", "as_run": ["Our DFT code strained the relaxed crystal, in revPBE+D3."], "in_general": "The cell is strained slightly along each independent direction, its atoms are relaxed, and the elastic constants are read from the stresses, in the ground state's own method and magnetic order. The moduli are Hill's means for a dense polycrystal at 0 K. They say how a perfect crystal gives at first, and nothing of when it yields or breaks. Our DFT code, VASP or ABINIT gives the forces and stresses, and our own scripts fit the constants to them. Outside our DFT code they also relax the atoms, and they correct VASP's stress for its cutoff."}, "notes": ["Our DFT code strained the relaxed crystal, in revPBE+D3."], "values": {"bulk_modulus_in_GPa": 111, "shear_modulus_in_GPa": 54, "Young's_modulus_in_GPa": 140}, "structure": {"cell": {"a": 9.223}, "sites": [["La", "2a", 0, 0, 0], ["Ru", "8c", 0.25, 0.25, 0.25], ["Sb", "24g", 0, 0.1578, 0.3421]], "relaxed_in": "revPBE+D3", "starting_structure": "a calculated one from the Materials Project"}, "notes_on_the_results": {"notes": ["Elastic constants in GPa (atoms relaxed under strains of about 2%): C₁₁ = 219, C₁₂ = 56.5, C₄₄ = 41.3.", "A polycrystal, by Hill's mean: bulk modulus 111 GPa, shear modulus 54.3 GPa, Young's modulus 140 GPa, Poisson's ratio 0.29."]}, "run_times": {"this_calculation": ["Our DFT code, revPBE+D3 relaxation in a fixed cell for the elastic constants, 2 runs (17 atoms, 9×9×9 k-mesh, 5 steps): 3.5 min each on 16 vCPUs (AMD EPYC)."]}}